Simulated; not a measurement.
{"formula": "C11H16NO5P", "space_group": "P2_1", "property": "effective masses", "method": {"name": "r²SCAN+rVV10 without spin–orbit coupling or phonons, as the bare bands' conductivity masses, averaged over each edge's carriers at 300 K", "program": "The DFT code and BoltzTraP2 26.3.1"}, "notes": ["A carrier's mass is the harmonic mean over directions.", "The distance to the next band is the least at one k-point, among the states within 0.1 eV of the edge.", "Values are capped at 50 mₑ. A heavier mass is only rough, and the interpolation's noise can make it far too light.", "Coordinates of k are in the reciprocal axes of the conventional cell.", "The remaining notes are on the crystal's structure and ground state.", "The gap in r²SCAN+rVV10 is typically 20 to 30% too narrow, by our tests."], "caution": "Some of these results are doubtful; see the notes after them.", "values": {"electron_mass_mₑ": 5.3, "electron_masses_by_direction_mₑ": {"along b": 1.8, "along a": "over 50", "normal to the ab plane": "over 50"}, "electron_density_of_states_mass_mₑ": 6.5, "effective_density_of_conduction_states_at_300_K_per_cm3": 4.2e+20, "conduction_bottom_at": "zone-boundary point k = (0.5, 0, −0.5)", "distance_to_the_next_conduction_band_eV": 0.2, "hole_mass_mₑ": 4.3, "hole_masses_by_direction_mₑ": {"along b": 1.4, "at 29° from the normal to the bc plane": "over 50", "at 9° from [10−1]": "over 50"}, "hole_density_of_states_mass_mₑ": 7.1, "effective_density_of_valence_states_at_300_K_per_cm3": 4.7e+20, "valence_top_at": "Γ", "distance_to_the_next_valence_band_eV": 0.36}, "structure": {"cell": {"a": 6.045, "b": 6.536, "c": 15.873, "beta": 96.89}, "sites": [["C", "2a", -0.0236, 0, 0.1508], ["C", "2a", 0.0605, 0.3145, 0.8911], ["C", "2a", 0.098, 0.7368, 0.0606], ["C", "2a", 0.1711, 0.1118, 0.1456], ["C", "2a", 0.1922, 0.4757, 0.6197], ["C", "2a", 0.2057, 0.3129, 0.1911], ["C", "2a", 0.2941, 0.2889, 0.2861], ["C", "2a", 0.2936, 0.8455, 0.0556], ["C", "2a", 0.3297, 0.0314, 0.0979], ["C", "2a", 0.3715, 0.6376, 0.6161], ["C", "2a", 0.4621, 0.7194, 0.704], ["H", "2a", 0.0478, 0.3963, 0.1856], ["H", "2a", 0.1476, 0.5602, 0.8117], ["H", "2a", 0.2132, 0.2304, 0.8862], ["H", "2a", 0.1399, 0.1959, 0.6653], ["H", "2a", 0.069, 0.5927, 0.0274], ["H", "2a", 0.1465, 0.8715, 0.5804], ["H", "2a", 0.196, 0.1702, 0.3135], ["H", "2a", 0.2366, 0.7395, 0.4987], ["H", "2a", 0.3219, 0.4089, 0.1609], ["H", "2a", 0.352, 0.8405, 0.7224], ["H", "2a", 0.4078, 0.9097, 0.5547], ["H", "2a", 0.4599, 0.7512, 0.3021], ["H", "2a", 0.4526, 0.594, 0.7489], ["H", "2a", 0.419, 0.7862, 0.0186], ["H", "2a", 0.4825, 0.1158, 0.0932], ["H", "2a", 0.5071, 0.5652, 0.5871], ["P", "2a", 0.2342, 0.5222, 0.3412], ["O", "2a", 0.0048, 0.4931, 0.5825], ["O", "2a", 0.0187, 0.0277, 0.6632], ["O", "2a", 0.2641, 0.3188, 0.6667], ["O", "2a", 0.3057, 0.7065, 0.2852], ["O", "2a", 0.3577, 0.5323, 0.4294], ["N", "2a", 0.2802, 0.8014, 0.5578]], "relaxed_in": "r²SCAN+rVV10", "starting_structure": "a measured one from the Crystallography Open Database"}, "ground_state": {"method": "r²SCAN+rVV10", "program": "dft", "energy_above_hull_meV_per_atom": 134, "magnetic_order": "none"}, "notes_on_the_results": {"notes": ["Electrons, whose edge lies at the zone-boundary point k = (0.5, 0, −0.5): 1.81 mₑ along b, 70 along a and 270 normal to the ab plane, with a harmonic mean of 5.27. Their density-of-states mass, with all bands and valleys, is 6.54 mₑ. At the edge's own wavevector, the next band lies 0.30 eV higher. Among the states within 0.1 eV of the edge, that vertical distance falls to about 0.20 eV.", "The valence band comes within 0.02 eV of its top at the zone-boundary point k = (0.5, 0, −0.5) too.", "Holes, whose edge lies at Γ: 1.44 mₑ along b, 390 at 29° from the normal to the bc plane and 610 at 9° from [10−1], with a harmonic mean of 4.29. Their band comes within 0.02 eV of that edge at the zone-boundary point k = (0.5, 0, −0.5), where the gap counts as direct. Their density-of-states mass, with all bands and valleys, is 7.05 mₑ. At the edge's own wavevector, the next band lies 0.47 eV lower. Among the states within 0.1 eV of the edge, that vertical distance falls to about 0.36 eV.", "HSE06 puts the conduction bottom at Γ, so the electrons' masses may differ from these.", "The remaining notes are on the crystal's structure and ground state.", "The crystal's relaxation moved far from the starting structure."], "on_the_method": {"known_error": "We have no test on bands as narrow as its electrons' and holes', whose masses depend strongly on the functional, and whose real carriers often hop as small polarons."}}, "run_times": {"this_property": ["r²SCAN+rVV10 single point with band energies, 5 runs (68 atoms, 18 k-points): from 29 s (bands at 33 k-points) to 3.2 min (bands at 320 k-points) on 16 vCPUs (AMD EPYC), summing to 11 min.", "BoltzTraP2, band interpolation and Boltzmann transport (68 atoms, 9 bands, 478 irreducible k-points): 4 s on 4 vCPUs (Intel Xeon).", "Together these used 2.8 vCPU-hours."]}}